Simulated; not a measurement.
{"formula": "HgCd4Se5", "space_group": "R3m", "property": "infrared spectrum", "method": {"name": "r²SCAN+rVV10, from the harmonic vibrations at Γ and the Born charges, with the response to a field in r²SCAN", "program": "dft", "known_error": "In our tests of r²SCAN on 200 measured infrared and Raman lines of 41 crystals, half of the frequencies were within 1.6% and nine in ten within 7%, soft ones worst, but no intensity was compared with a measurement."}, "notes": ["By symmetry, the optical modes are 9A1 + 9E, seen in both Raman and infrared spectra.", "Only a few kinds of bond are examined in naming a mode's motion, so it may also stretch others.", "The lines are at their harmonic, transverse frequencies. Stability away from Γ wasn't calculated. Intensities are areas, averaged over directions and for a mole of the formula as it's written. A relative one has the largest as 100. Brackets give the direction of the field that is absorbed. Only the main shares of the kinetic energy are given.", "The values leave out spin–orbit coupling."], "caution": "Some of these results are doubtful; see the notes after them.", "structure": {"cell": {"a": 4.322, "c": 52.879}, "sites": [["Hg", "3a", 0, 0, 0], ["Cd", "3a", 0, 0, 0.1997], ["Cd", "3a", 0, 0, 0.4], ["Cd", "3a", 0, 0, 0.5995], ["Cd", "3a", 0, 0, 0.7999], ["Se", "3a", 0, 0, 0.0503], ["Se", "3a", 0, 0, 0.2497], ["Se", "3a", 0, 0, 0.45], ["Se", "3a", 0, 0, 0.6494], ["Se", "3a", 0, 0, 0.8499]], "relaxed_in": "r²SCAN+rVV10", "starting_structure": "a calculated one from the Alexandria database"}, "values": {"infrared_active_lines": 18, "strongest_line_cm-1": 168, "its_intensity_km_per_mol": 675, "total_intensity_km_per_mol": 1729, "highest_polar_longitudinal_frequency_cm-1": 202, "lines": [{"frequency_cm-1": 18, "symmetry": "E (⊥ c)", "relative_intensity": 0, "raman_active": true, "kinetic_energy": "Hg 55%, Se 26%, Cd 19%"}, {"frequency_cm-1": 23, "symmetry": "E (⊥ c)", "relative_intensity": 0, "raman_active": true, "kinetic_energy": "Cd 61%, Se 38%"}, {"frequency_cm-1": 27, "symmetry": "E (⊥ c)", "relative_intensity": 0, "raman_active": true, "kinetic_energy": "Cd 61%, Se 36%"}, {"frequency_cm-1": 31, "symmetry": "E (⊥ c)", "relative_intensity": 0, "raman_active": true, "kinetic_energy": "Cd 65%, Se 35%"}, {"frequency_cm-1": 61, "symmetry": "A1 (∥ c)", "relative_intensity": 0, "raman_active": true, "kinetic_energy": "Hg 44%, Cd 29%, Se 27%"}, {"frequency_cm-1": 70, "symmetry": "A1 (∥ c)", "relative_intensity": 0, "raman_active": true, "kinetic_energy": "Cd 64%, Se 36%"}, {"frequency_cm-1": 103, "symmetry": "A1 (∥ c)", "relative_intensity": 1, "raman_active": true, "kinetic_energy": "Cd 55%, Hg 25%, Se 20%"}, {"frequency_cm-1": 116, "symmetry": "A1 (∥ c)", "relative_intensity": 0, "raman_active": true, "kinetic_energy": "Cd 79%, Se 21%"}, {"frequency_cm-1": 137, "symmetry": "E (⊥ c)", "relative_intensity": 61, "raman_active": true, "kinetic_energy": "Se 77%, Hg 21%", "motion": "stretches Hg–Se"}, {"frequency_cm-1": 158, "symmetry": "A1 (∥ c)", "relative_intensity": 73, "raman_active": true, "kinetic_energy": "Se 65%, Cd 30%", "motion": "stretches Cd–Se"}, {"frequency_cm-1": 168, "symmetry": "E (⊥ c)", "relative_intensity": 100, "raman_active": true, "kinetic_energy": "Se 60%, Cd 40%", "motion": "stretches Cd–Se"}, {"frequency_cm-1": 171, "symmetry": "E (⊥ c)", "relative_intensity": 0, "raman_active": true, "kinetic_energy": "Se 62%, Cd 38%", "motion": "stretches Cd–Se"}, {"frequency_cm-1": 174, "symmetry": "E (⊥ c)", "relative_intensity": 10, "raman_active": true, "kinetic_energy": "Se 64%, Cd 36%", "motion": "stretches Cd–Se"}, {"frequency_cm-1": 175, "symmetry": "E (⊥ c)", "relative_intensity": 1, "raman_active": true, "kinetic_energy": "Se 65%, Cd 35%", "motion": "stretches Cd–Se"}, {"frequency_cm-1": 184, "symmetry": "A1 (∥ c)", "relative_intensity": 8, "raman_active": true, "kinetic_energy": "Se 82%"}, {"frequency_cm-1": 190, "symmetry": "A1 (∥ c)", "relative_intensity": 0, "raman_active": true, "kinetic_energy": "Se 79%, Cd 21%", "motion": "stretches Cd–Se"}, {"frequency_cm-1": 195, "symmetry": "A1 (∥ c)", "relative_intensity": 1, "raman_active": true, "kinetic_energy": "Se 67%, Cd 32%", "motion": "stretches Cd–Se"}, {"frequency_cm-1": 199, "symmetry": "A1 (∥ c)", "relative_intensity": 0, "raman_active": true, "kinetic_energy": "Se 64%, Cd 36%", "motion": "stretches Cd–Se"}]}, "ground_state": {"method": "r²SCAN+rVV10", "program": "dft", "energy_above_hull_meV_per_atom": 7, "magnetic_order": "none"}, "notes_on_the_results": {"notes": ["The Born charges, as means over directions and each element's atoms, are 2.81 for Hg, 2.29 for Cd and −2.39 for Se.", "The lowest vibration at Γ, at 18 cm⁻¹, is too near zero to tell whether the crystal would distort.", "The remaining notes are on the crystal's structure and ground state.", "In r²SCAN+rVV10, a gap as narrow as this crystal's is often half the real one, or less."]}, "run_times": {"this_property": ["r²SCAN+rVV10 finite-difference Γ-point phonons with their ground state (10 atoms, 169 k-points): 2.4 min on 16 vCPUs (AMD EPYC).", "r²SCAN DFPT permittivity and Born charges with their ground state (10 atoms, 169 k-points, further k-points of its own for the field's response): 67 s on 16 vCPUs (AMD EPYC).", "Together these used 56 vCPU-minutes."]}}